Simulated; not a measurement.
{"formula": "ZrAu2", "space_group": "P6/mmm", "property": "Mössbauer parameters", "of": {"nucleus": "197Au"}, "method": {"name": "r²SCAN", "program": "dft", "known_error": "Those of linear gold(I) were 11 to 38% too small, and those of square-planar gold(III) up to 1.9 mm/s off, most of all where the measured one is near zero."}, "notes": ["Spin–orbit coupling is left out, which can move the gradients at and beside Au. In our tests it moved some heavy elements' by next to nothing, and Bi's in Bi₂Se₃ by over half.", "The line was fitted to shifts from −1.47 to +2.45 mm/s, so one outside that range may be further off."], "caution": "The crystal's structure or ground state is in some doubt; see the notes after the results.", "structure": {"cell": {"a": 4.709, "c": 2.893}, "sites": [["Zr", "1a", 0, 0, 0], ["Au", "2d", "1/3", "2/3", 0.5]], "relaxed_in": "r²SCAN", "starting_structure": "a calculated one from the Alexandria database"}, "values": {"sites": {"Au": {"isomer_shift_mm_per_s": null, "quadrupole_splitting_mm_per_s": 2.63, "Vzz_1e21_V_per_m2": 24.8, "asymmetry": 0, "Vzz_axis": "along c (towards a neighbouring Au)"}}}, "ground_state": {"method": "r²SCAN", "program": "dft", "energy_above_hull_meV_per_atom": 68, "magnetic_order": "none"}, "notes_on_the_results": {"notes": ["The parameters are for atoms at rest. Velocities are for the γ ray of 77.3 keV. The splitting has the sign of eQVzz, for the ground level's tabulated quadrupole moment Q of +547 mb (Stone, IAEA, INDC(NDS)-0833, 2021).", "At Au the isomer shift comes out as +3.14 mm/s.", "By Löwdin's projections in the DFT code, Au's d orbitals hold 9.61 electrons, and dxy + dx²−y² − (dxz + dyz)/2 − dz² is −0.04, with z along the axis of Vzz. These counts move charge from anions to cations, so they compare only between sites with like neighbours, and to about 0.03 electron. A positive imbalance makes Vzz more positive, but uneven p orbitals, which aren't counted, often outweigh it.", "The isomer shift is against a source in Pt, from the density at the nucleus by a straight line that is fitted to the measured shifts of 12 sites. It misses those by nearly a fifth of their range, so the shift isn't given as a value.", "The remaining notes are on the crystal's structure and ground state.", "The crystal lies 68 meV per atom above another structure of this formula, one from the Materials Project in space group I4/mmm."]}, "run_times": {"this_property": ["r²SCAN single point with electric field gradients (3 atoms, 22,464 k-points): 21 s on 4 vCPUs (AMD EPYC).", "r²SCAN single point with electric field gradients on a coarser k-mesh as a check (3 atoms, 8,092 k-points): 12 s on 4 vCPUs (Intel Xeon).", "r²SCAN single point (3 atoms, 4,508 k-points): 17 s on 4 vCPUs (Intel Xeon).", "Together these used 3.3 vCPU-minutes."]}}